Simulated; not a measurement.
{"formula": "AgPbScF6", "space_group": "P-31c", "property": "spin–orbit splittings at the band edges", "method": {"name": "r²SCAN with spin–orbit coupling", "program": "dft", "known_error": "In our tests on 11 semiconductors with no atom heavier than tellurium, r²SCAN's split-off energies were typically 5% under the measured ones (in Carrier and Wei, arXiv:cond-mat/0403409), while its gaps are usually too narrow, and its spin splittings have had only one test against measurement (Sakano et al., arXiv:1205.3005)."}, "notes": ["The bands, and so the gap, were made self-consistent with spin–orbit coupling, with no atom moved.", "The crystal has an inversion, which with time reversal keeps every level twofold, so no band's spins are split.", "The remaining notes are on the crystal's structure and ground state.", "r²SCAN puts Cu's and Ag's filled d levels too high, so such a compound's gap is typically 1 to 2 eV too narrow, and can close.", "With spin–orbit coupling a gap in r²SCAN is usually too narrow, so it needn't be nearer the real one than the gap without."], "values": {"r²SCAN_gap_without_the_coupling_eV": 3.71, "r²SCAN_gap_with_the_coupling_eV": 3.41, "valence_top_at": "H", "conduction_bottom_at": "Γ", "valence_spin_splitting_meV": 0, "valence_spin_splitting_coefficient_α_eV_Å": 0, "conduction_spin_splitting_meV": 0, "conduction_spin_splitting_coefficient_α_eV_Å": 0}, "structure": {"cell": {"a": 5.876, "c": 9.986}, "sites": [["Ag", "2c", "1/3", "2/3", 0.25], ["Pb", "2b", 0, 0, 0], ["Sc", "2d", "2/3", "1/3", 0.25], ["F", "12i", 0.055, 0.3757, 0.6359]], "relaxed_in": "r²SCAN", "starting_structure": "a calculated one from the Alexandria database"}, "ground_state": {"method": "r²SCAN", "program": "dft", "energy_above_hull_meV_per_atom": 48, "magnetic_order": "none"}, "notes_on_the_results": {"notes": ["Without the coupling, neither edge is a threefold level that lies clear of the other bands, so no split-off energy is given."]}, "run_times": {"this_property": ["r²SCAN+SOC single point with band energies (18 atoms, 48 k-points, with a search for the band edges over many further k-points): 7 s on 16 vCPUs (AMD EPYC)."]}}